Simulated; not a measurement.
{"property": "how strain changes a point defect's energies", "host": "fcc Ag", "formula": "Ag", "defect": "Zn on a site of Ag", "symbol": "Zn_Ag", "method": "Plane-wave PAW DFT, in a supercell of 108 sites with 6×6×6 k-points, Methfessel–Paxton smearing of 0.2 eV and the defect's own symmetry, at 0 K and without vibrations, dispersion or spin–orbit coupling. It started on that site and was rattled and relaxed, and no other site was searched. PBEsol relaxed the atoms to 0.005 eV/Å without strain, and to 0.01 at each strain of the series. r²SCAN and RPBE each moved the atoms again, without strain. Each method has its own lattice and elastic constants, and its cutoff's middle is 390 eV in PBEsol, 450 eV in r²SCAN and 390 eV in RPBE. Each relaxed cell was searched for lower electronic states of that symmetry. A strained one starts from the unstrained structure and magnetic order, so another form may come lower under strain. Dipoles come from the stress less the perfect supercell's, averaged over the defect's own symmetry.", "known_error": "On about 4×4×4 k-points the main method (PBEsol, or RPBE in Fe, Co and Ni) missed 63 measured volumes of solutes and vacancies in elemental metals by just over 25% of their mean size on average, with every clear sign right, which narrowly fails a mark that was set beforehand. It was worst in iron and for both vacancies that were checked, whose contractions came out about twice the measured ones. No compound was checked. The series' departures from straight lines depend on the k-mesh, and are unsure.", "definitions": "Strain and stress are positive in tension. The conventional cell's a lies along x and its b in the plane of x and y, and tensors are listed as xx, yy, zz, yz, xz and xy. The elastic dipole is minus the formation energy's slope in the strain, with the atoms' chemical potentials fixed. The relaxation volume is that energy's slope in the pressure, where 1 Å³ is 6.24 meV/GPa. It's the crystal's change of volume at a fixed number of sites. An atom's listed neighbours are only its nearest, and may leave out bonds that are over about a tenth longer. Under biaxial strain the crystal is a film on the named plane with a free face, and under uniaxial stress a bar along the named direction with free sides, both by linear elasticity.", "notes": ["In this host even 6×6×6 k-points leave a solute's relaxation volume somewhat uncertain. "], "host_crystal": {"space_group": "Fm-3m", "a_b_c_Å": {"PBEsol": [4.054, 4.054, 4.054], "r²SCAN": [4.105, 4.105, 4.105], "RPBE": [4.211, 4.211, 4.211]}, "volume_per_atom_Å3": {"PBEsol": 16.65, "r²SCAN": 17.29, "RPBE": 18.67}, "bulk_modulus_GPa": {"PBEsol": 119, "r²SCAN": 103, "RPBE": 74}, "elastic_constants_in_PBEsol_GPa": {"C11": 144, "C12": 106, "C44": 53}}, "structure_in_PBEsol": {"point_group_within_0.04_Å": "m-3m", "in_words": "One Zn has 12 Ag at 2.84 Å, and lies on a site of Ag, which in the perfect crystal has 12 neighbours at a mean 2.87 Å.", "nearest_atoms_Å": ["Zn 0.00 0.00 0.00", "Ag 0.00 -2.01 2.01", "Ag -2.01 2.01 0.00", "Ag -2.01 0.00 2.01", "Ag 0.00 2.01 2.01", "Ag 2.01 -2.01 0.00", "Ag -2.01 0.00 -2.01", "Ag 0.00 2.01 -2.01", "Ag 2.01 2.01 0.00", "Ag 2.01 0.00 -2.01", "Ag -2.01 -2.01 0.00", "Ag 2.01 0.00 2.01", "Ag 0.00 -2.01 -2.01"]}, "Bader_charges_and_volumes_in_PBEsol": "Zn +0.36 e and 13.4 Å³", "elastic_dipole_eV": {"PBEsol": [-1.8, -1.8, -1.8, 0.0, 0.0, 0.0], "r²SCAN": [-2.0, -2.0, -2.0, 0.0, 0.0, 0.0], "RPBE": [-1.5, -1.5, -1.5, 0.0, 0.0, 0.0]}, "relaxation_volume_Å3": {"PBEsol": -2.4, "r²SCAN": -3.1, "RPBE": -3.3}, "slopes_of_the_formation_energy": {"meV_per_%_of_biaxial_strain": {"(1 1 1)": {"PBEsol": 20, "r²SCAN": 22, "RPBE": 17}}, "meV_per_%_of_strain_under_uniaxial_stress": {"[1 0 0]": {"PBEsol": 3, "r²SCAN": 3, "RPBE": 2}}}, "agreement_of_the_methods": "Each of the defect's volumes and slopes has 3 methods. Of the 2 that aren't close to zero, they agree on every sign, and their range is a median 23% of the largest size.", "series_in_PBEsol": {"hydrostatic_pressure": {"volume_change_%": [-1.5, 0.0, 1.5], "pressure_GPa": [1.87, 0.0, -1.7], "defect": {"change_in_formation_energy_meV": [-28, 0, 26], "mean_distance_from_Zn_to_its_12_nearest_Ag_Å": [2.825, 2.839, 2.854]}}, "biaxial_strain_on_(1 1 1)": {"strain_%": [-2.0, -1.0, 0.0, 1.0, 2.0], "stress_GPa": [-4.72, -2.18, 0.0, 1.84, 3.35], "volume_change_per_unit_strain": 1.12, "defect": {"change_in_formation_energy_meV": [-60, -24, 0, 17, 27], "mean_distance_from_Zn_to_its_12_nearest_Ag_Å": [2.818, 2.829, 2.839, 2.85, 2.862]}}, "uniaxial_stress_along_[1 0 0]": {"strain_%": [-1.0, 0.0, 1.0], "stress_GPa": [-0.51, 0.0, 0.56], "volume_change_per_unit_strain": 0.15, "defect": {"change_in_formation_energy_meV": [-3, 0, 1], "mean_distance_from_Zn_to_its_12_nearest_Ag_Å": [2.838, 2.839, 2.841]}}}, "run_times": ["PBEsol relaxation, in the DFT code (108 atoms): 43 s on 16 vCPUs (AMD EPYC).", "PBEsol relaxation and search for lower states of the perfect supercell, in the DFT code (108 atoms): 148 s on 16 vCPUs (AMD EPYC).", "PBEsol relaxation and search for lower states, in the DFT code (108 atoms): 600 s on 16 vCPUs (Intel Xeon).", "PBEsol relaxations and searches for lower states under strain of the perfect supercell, in the DFT code, 2 runs (108 atoms): 435 to 941 s each on 16 vCPUs (AMD EPYC).", "PBEsol relaxations and searches for lower states under strain, in the DFT code, 2 runs (108 atoms): 763 to 765 s each on 16 vCPUs (AMD EPYC).", "PBEsol relaxations and searches for lower states under strain of the perfect supercell, in the DFT code, in which at least one calculation stopped for want of memory (108 atoms): 2,046 s on 16 vCPUs (AMD EPYC).", "PBEsol relaxations and searches for lower states under strain of the perfect supercell, in the DFT code (108 atoms): 1,536 s on 32 vCPUs (Intel Xeon).", "PBEsol relaxations and searches for lower states under strain, in the DFT code, in which at least one calculation stopped for want of memory (108 atoms): 292 s on 16 vCPUs (AMD EPYC 9R45).", "PBEsol relaxations and searches for lower states under strain, in the DFT code (108 atoms): 1,198 s on 32 vCPUs (Intel Xeon).", "r²SCAN relaxation and search for lower states of the perfect supercell, in the DFT code (108 atoms): 431 s on 16 vCPUs (AMD EPYC).", "r²SCAN relaxation and search for lower states, in the DFT code (108 atoms): 1,105 s on 16 vCPUs (Intel Xeon).", "RPBE relaxation and search for lower states of the perfect supercell, in the DFT code (108 atoms): 187 s on 16 vCPUs (AMD EPYC).", "RPBE relaxation and search for lower states, in the DFT code (108 atoms): 288 s on 16 vCPUs (Intel Xeon Platinum 8488C)."]}